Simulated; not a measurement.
{"formula": "MgMoN2", "space_group": "P6_3/mmc", "property": "band gap", "method": {"name": "HSE06, without phonons or spin–orbit coupling, but for the values that name the coupling", "program": "dft", "known_error": "In our tests on 150 semiconductors to which it gave 1 to 4 eV, HSE06 missed the measured gap by 0.3 eV on average, and was up to about 1 eV too narrow in ionic ones."}, "structure": {"cell": {"a": 2.909, "c": 10.527}, "sites": [["Mg", "2a", 0, 0, 0], ["Mo", "2c", "1/3", "2/3", 0.25], ["N", "4f", "1/3", "2/3", 0.6275]], "relaxed_in": "r²SCAN", "starting_structure": "a measured one from the Crystallography Open Database"}, "values": {"band_gap_eV": 1.24, "gap_type": "indirect", "valence_top_at": "Γ", "conduction_bottom_at": "K", "least_direct_gap_eV": 2.38, "least_direct_gap_at": "Γ", "band_gap_with_spin_orbit_eV": 1.24}, "ground_state": {"method": "r²SCAN", "program": "dft", "energy_above_hull_meV_per_atom": 0, "band_gap_eV": 0.84, "magnetic_order": "none"}, "notes_on_the_results": {"notes": ["Spin–orbit coupling doesn't change the gap in r²SCAN on this structure, and so is taken not to change HSE06's."]}, "run_times": {"this_property": ["HSE06 single point with band energies (8 atoms, 243 k-points, bands at 1 k-point): 13 s on 16 vCPUs (AMD EPYC).", "HSE06 single point (8 atoms, 243 k-points): 12 s on 16 vCPUs (AMD EPYC).", "r²SCAN+SOC single point with band energies (8 atoms, 243 k-points, with a search for the band edges): 13 s on 16 vCPUs (AMD EPYC).", "Together these used 10 vCPU-minutes.", "Of these, the runs added for a study of the band edges with spin–orbit coupling used 3.5 vCPU-minutes."]}}